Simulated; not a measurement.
{"formula": "Y2GaSi2", "space_group": "Immm", "property": "orbital make-up of the electronic states", "method": {"name": "r²SCAN, with Löwdin's projections of the states", "program": "our DFT code", "known_error": "In our tests on 61 crystals, our DFT code and VASP agreed within 0.05 eV on a centre and 1 point on a share nine times in ten, but another choice of orbitals often changes a share by 10 to 60% of itself, and typically moves a centre by 0.1 eV, or by 0.3 for an early metal's d and 0.7 for a metal's p."}, "notes": ["Our DFT code projects the states on free atoms' orbitals, made orthogonal by Löwdin's method, and our own script averages over energy, so counts and shares are approximate.", "A shell's centre is the mean energy of the middle 80% of its filled states, over all its element's atoms, and its marks are the means around their 10% and 90% points. Its count includes its share of the bonds, so a formally empty shell has one too.", "Energies are from the Fermi level, and states are counted down to −17 eV. A shell may have gaps between its marks, so its centre is a mean and needn't be a level. Weight in a distant band can pull a mark far out, and the centre too.", "Densities of states are of both spins, and are converged to about 5%, except beside narrow peaks and in dips. Those at the Fermi level are averaged over about 0.1 eV, so beside a steep edge they take in its tail.", "The rest of the states lies in shells that aren't named, such as most elements' outer s, or in no orbital, as between the atoms. Most metals' empty p shells aren't projected on, so their neighbours' counts and shares take in part of that weight.", "The d shell of Y is wide enough to take in part of the neighbours' states, so its weight in the filled states and at the Fermi level can be too high."], "structure": {"cell": {"a": 4.04, "b": 5.882, "c": 8.617}, "sites": [["Y", "4i", 0, 0, 0.2842], ["Ga", "2b", 0, 0.5, 0.5], ["Si", "4g", 0, 0.2965, 0]], "relaxed_in": "r²SCAN", "starting_structure": "a calculated one from the Alexandria database"}, "values": {"filled_shells": {"Y 4d": {"electrons_per_atom": 2.2, "centre_eV": -2.05, "lower_mark_eV": -7.1, "upper_mark_eV": -0.3}, "Ga 4s": {"electrons_per_atom": 1.1, "centre_eV": -6.43, "lower_mark_eV": -9.8, "upper_mark_eV": -1.6}, "Ga 4p": {"electrons_per_atom": 2.2, "centre_eV": -3.13, "lower_mark_eV": -8.2, "upper_mark_eV": -0.7}, "Si 3p": {"electrons_per_atom": 2.9, "centre_eV": -2.85, "lower_mark_eV": -6.9, "upper_mark_eV": -0.8}}, "states_at_the_fermi_level_per_eV_per_atom": 0.45, "mean_states_per_eV_per_atom_in_ranges_from_the_fermi_level": {"−1.5 to 0 eV": 0.64, "−0.3 to 0 eV": 0.53, "0 to 0.3 eV": 0.34, "0 to 1.5 eV": 0.31}, "shares_at_the_fermi_level_percent": {"Y 4d": 62, "Si 3p": 18, "Ga 4p": 9, "Ga 4s": 2, "the rest": 8}, "states_at_the_fermi_level_per_eV_per_atom_of_its_element": {"Y 4d": 0.71, "Ga 4s": 0.047, "Ga 4p": 0.2, "Si 3p": 0.21}}, "ground_state": {"method": "r²SCAN", "program": "our DFT code", "energy_above_hull_meV_per_atom": 49, "magnetic_order": "none"}, "notes_on_the_results": {"notes": ["Within 1.5 eV of the Fermi level the density of states, per eV and atom and averaged over about 0.1 eV, is highest (1.00) at −1.45 eV. It stays above half of that from −1.68 to −0.12 eV, which reaches beyond those 1.5 eV. Within 1.5 eV of the Fermi level it is lowest (0.18) at +0.55 eV."]}, "run_times": {"this_property": ["Our DFT code, r²SCAN single point with density of states (5 atoms, 11×11×11 k-mesh, 20×20×20 k-mesh for the density of states): 23 s on 16 vCPUs (AMD EPYC)."]}}